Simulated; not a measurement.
{"formula": "Ca3LaPt2", "space_group": "Pmc2_1", "property": "Bader charges", "method": {"name": "r²SCAN, with Bader's analysis of the density", "program": "our DFT code", "known_error": "In our tests on over 100 crystals, our DFT code's and VASP's mean charges of an element differed by 0.01 e in the median, and by about 0.3 e at most, in perchlorates, where our DFT code's match a calculation with all the electrons."}, "notes": ["Sites are numbered by element in the order of the structure's list, and are given only where an element's atoms differ by 0.05 e or more.", "A Bader charge is not an oxidation state: in a salt it's usually smaller, and in an alloy it also counts how the atoms share the space.", "Our own script averages the atoms' charges, and gives any maximum of the density on a bond between two like atoms of a non-metal or metalloid to those atoms.", "Electrons between the atoms, as in an electride, count as an atom's unless the density has a maximum there.", "The values leave out spin–orbit coupling."], "values": {"mean_charges_e": {"Ca": 1.26, "La": 1.27, "Pt": -2.52}, "charges_of_unlike_sites_e": {"Ca1": 1.29, "Ca2": 1.24, "Ca3": 1.24, "Pt1": -2.47, "Pt2": -2.57}, "mean_basin_volumes_Å3": {"Ca": 15.7, "La": 26.2, "Pt": 44.0}}, "structure": {"cell": {"a": 4.558, "b": 9.327, "c": 7.594}, "sites": [["Ca", "2a", 0, 0.0857, 0], ["Ca", "2a", 0, 0.3123, 0.3812], ["Ca", "2b", 0.5, 0.1709, 0.6644], ["La", "2b", 0.5, 0.4148, 0.0376], ["Pt", "2a", 0, 0.3698, 0.7721], ["Pt", "2b", 0.5, 0.1466, 0.2571]], "relaxed_in": "r²SCAN", "starting_structure": "a calculated one from the Alexandria database"}, "ground_state": {"method": "r²SCAN", "program": "our DFT code", "energy_above_hull_meV_per_atom": 47, "magnetic_order": "none"}, "run_times": {"this_property": ["Our DFT code, r²SCAN single point with Bader charges (12 atoms, 280 k-points): 24 s on 16 vCPUs (AMD EPYC)."]}}